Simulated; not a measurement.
{"formula": "Fe2CoPtN", "space_group": "P4/mmm", "property": "plasma frequency and Fermi velocity", "method": {"name": "r²SCAN", "program": "The DFT code and BoltzTraP2 26.3.1", "known_error": "In our tests on 28 metals, its plasma frequencies missed the measured ones by 13% in the median and were mostly too high, most of all in the magnets Fe and FeSn, at 1.7 and 2.6 times the measured."}, "notes": ["BoltzTraP2 interpolated the bands from 810 irreducible k-points. The sums over the Fermi surface are at 300 K, without spin–orbit coupling. The plasma frequency is Drude's, unscreened. All electrons are taken to have one mean free path λ, which isn't calculated. Correlations that make electrons heavier are left out.", "These are the figures of the magnetic order that is given, and can change much with that order.", "The remaining notes are on the crystal's structure and ground state.", "r²SCAN can give a metal moments that are too large, or that the real one lacks, and can choose the wrong order."], "structure": {"cell": {"a": 3.873, "c": 3.755}, "sites": [["Fe", "2e", 0, 0.5, 0.5], ["Co", "1a", 0, 0, 0], ["Pt", "1c", 0.5, 0.5, 0], ["N", "1b", 0, 0, 0.5]], "relaxed_in": "r²SCAN", "starting_structure": "a calculated one from the Alexandria database"}, "values": {"plasma_frequency_eV": 3.51, "rms_fermi_velocity_1e5_m_per_s": 3.07, "resistivity_times_mean_free_path_1e-16_ohm_m2": 13.8, "lowest_plasma_frequency_eV": 3.33, "highest_plasma_frequency_eV": 3.59, "resistivity_times_mean_free_path_along_best_axis_1e-16_ohm_m2": 13.1, "resistivity_times_mean_free_path_along_worst_axis_1e-16_ohm_m2": 15.3, "spin_polarisation_of_current_percent": -9}, "ground_state": {"method": "r²SCAN", "program": "dft", "energy_above_hull_meV_per_atom": 22, "magnetic_order": "ferromagnetic"}, "notes_on_the_results": {"notes": ["The plasma frequency is 3.59 eV in the ab plane and 3.33 along c, with a root mean square of 3.51.", "The resistivity times λ is 13.1 × 10⁻¹⁶ Ω m² in the ab plane and 15.3 along c, with a harmonic mean of 13.8.", "The mean plasma frequency is 2.36 eV for the majority spin and 2.59 eV for the minority spin, which add in squares. In these sums the two spins have 0.10 and 0.46 states per eV and atom, with root-mean-square velocities of 4.99 and 2.50 × 10⁵ m/s. With one relaxation time, the current's spin polarisation is 9%, in favour of the minority spin."]}, "run_times": {"this_property": ["r²SCAN single point with band energies (5 atoms, 1,458 k-points, bands at 135 k-points, spin-polarised): 25 s on 4 vCPUs (AMD EPYC).", "r²SCAN single point with band energies, 4 runs (5 atoms, 1,458 k-points, spin-polarised): from 11 s (bands at 322 k-points) to 14 s (bands at 810 k-points) on 16 vCPUs (AMD EPYC), summing to 50 s.", "BoltzTraP2, band interpolation and Boltzmann transport, 3 runs (5 atoms, 10 bands): from 9 s (135 irreducible k-points) to 11 s (810 irreducible k-points) on 4 vCPUs (Intel Xeon), summing to 29 s.", "Together these used 17 vCPU-minutes."]}}